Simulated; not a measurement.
{"formula": "SrPdCuGa2", "space_group": "I-4m2", "property": "optical response and colour of a metal", "method": {"name": "r²SCAN", "program": "dft", "known_error": "In our tests on 21 metals, its reflectance near 633 nm missed the measured one by 4 percentage points in the median, but by 19 to 28 in copper, TiN and AuAl₂, and in an earlier test by 38 in VN."}, "notes": ["The spectrum is that of independent particles, without local fields or spin–orbit coupling. The free electrons' damping isn't calculated, but taken as 0.1 eV. The transitions between bands are smeared by 0.1 eV, and their lifetimes, which would smooth peaks and dips, are left out.", "A reflectance is a flat surface's at normal incidence, and the colour is that of its mirror reflection in daylight. They and ε are means over polarisations. The film is free-standing and has that mean ε, and the sunlight is AM1.5G. The sphere is far smaller than the wavelength, and a value for a range is a mean over photon energy. The dip is the lowest clear local minimum from 390 to 750 nm, and its place is only rough.", "r²SCAN puts the filled d bands of Cu too high, so any transitions from them begin too low, in a true metal by some tenths of an eV.", "The lowest plasmon is taken as the first energy at which ε₁ rises through zero with an ε₂ under 2, or under 5 if that zero is sharp. The strongest peak of energy loss can lie far higher. Over 8 eV ε₁ often grazes zero, so the plasmon can be many eV wide, and another zero could have counted. Its energy hasn't been tested against measurement."], "values": {"unscreened_plasma_energy_of_free_electrons_eV": 5.53, "least_unscreened_plasma_energy_over_polarisations_eV": 5.25, "polarisation_of_plasmon_and_onset": "none, as they are those of the mean ε", "lowest_plasmon_eV": 12.39, "interband_onset_eV": null, "reflectance_percent": {"450 nm": 56, "550 nm": 71, "633 nm": 67, "650 nm": 67}, "permittivity_at_633_nm": {"ε1": -10, "ε2": 14}, "dip_in_reflectance": {"wavelength_nm": 680, "reflectance_percent": 66}, "interband_ε2": {"0.5 eV": 57, "0.75 eV": 37, "1 eV": 30, "1.25 eV": 23, "1.5 eV": 18, "2 eV": 13, "3 eV": 5.2, "5 eV": 5.7}, "plasmonic_quality_−ε1/ε2_at_633_nm": 0.77, "colour_CIELAB": {"L*": 86, "a*": -6, "b*": 11, "C*": 13}, "sunlight_absorbed_by_an_opaque_piece_percent": 30, "daylight_through_a_10_nm_film_percent": 37, "width_of_hyperbolic_range_eV": 0.0, "absorption_of_a_small_sphere_in_water_um2_per_um3": {"400 to 700 nm": 35, "700 to 1350 nm": 4.8}, "mean_interband_ε2_from_800_to_2500_nm": 31}, "structure": {"cell": {"a": 4.45, "c": 9.943}, "sites": [["Sr", "2a", 0, 0, 0], ["Pd", "2c", 0, 0.5, 0.25], ["Cu", "2d", 0, 0.5, 0.75], ["Ga", "4e", 0, 0, 0.364]], "relaxed_in": "r²SCAN", "starting_structure": "a calculated one from the Alexandria database"}, "ground_state": {"method": "r²SCAN", "program": "dft", "energy_above_hull_meV_per_atom": 46, "magnetic_order": "none"}, "notes_on_the_results": {"notes": ["The free electrons' plasma energy is 5.53 eV (5.7 across c and 5.3 along c). The mean ε₁ first rises through zero at 3.62 eV, but with an ε₂ of 5.0 that is too damped to count as a plasmon. The lowest zero that is sharp, or has little loss, is the plasmon at 12.39 eV.", "Up to 8 eV, the mean ε₂ of the transitions between bands has a local peak of 6.5 at 4.2 eV. It is already over 1 at 0.3 eV, the lowest energy that is looked at, so no onset is given. A clear window, in which it stays under 1 just above the plasmon, is looked for only where the plasmon lies under 5 eV.", "At 633 nm, by axis, ε is −9.1 + 15i across c and −13 + 10i along c. Depending on the polarisation, it reflects 64% across c and 74% along c, a contrast of 10 points.", "Between 0.5 and 5 eV, a small sphere of it in water absorbs with its most prominent peak at 2.81 eV, where its cross-section for each volume is 73 μm² per μm³ and ε is −3.4 + 2.6i for the polarisation that absorbs most. The sphere's plasmon needs ε₁ near −3.5 and a small ε₂.", "From 3.17 eV to 3.80 eV, ε₁ is negative for one polarisation and positive for another, and that is the widest of several such stretches. But to count as hyperbolic it has to be larger in size than ε₂ in both, and no such range is 0.05 eV wide. Within that stretch it comes nearest at 3.48 eV, where ε is −1.5 + 5.2i across c and 1.2 + 4.3i along c."]}, "run_times": {"this_property": ["r²SCAN single point with independent-particle optics (5 atoms, 600 k-points, 77 bands, k·p interpolation between the k-points): 2.0 min on 4 vCPUs (Intel Xeon)."]}}